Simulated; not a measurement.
{"formula": "Pt3Ge", "space_group": "I4/mcm", "property": "electric field gradients and quadrupole couplings", "method": {"name": "r²SCAN", "program": "dft", "known_error": "In our tests on 74 crystals, 83 quadrupole couplings of various elements lay typically 10% from the measured ones, and within 25% four times in five, though small ones can be far off."}, "notes": ["The gradients are for atoms at rest. Vzz is the tensor's principal value of largest size. A coupling is the size of eQVzz/h, for the isotope's tabulated quadrupole moment Q (Stone, IAEA, INDC(NDS)-0833, 2021). A site's number counts its element's sites in the structure's order.", "Spin–orbit coupling is left out, which can move the gradients at and beside Pt. In our tests it moved some heavy elements' by next to nothing, and Bi's in Bi₂Se₃ by over half.", "The remaining notes are on the crystal's structure and ground state.", "A real form can lie above another if it is made at high pressure or temperature. DFT can also misrank two forms, as r²SCAN puts rutile above anatase, and hcp Co above bcc."], "caution": "Some of these results are doubtful; see the notes after them.", "values": {"sites": {"Pt1": {"Vzz_1e21_V_per_m2": null}, "Pt2": {"Vzz_1e21_V_per_m2": null}, "Ge": {"Vzz_1e21_V_per_m2": -6.89, "asymmetry": 0.0, "Vzz_axis": "along c", "isotope": "73Ge", "quadrupole_coupling_size_MHz": 32.6, "highest_NQR_line_MHz": 5.44}}}, "structure": {"cell": {"a": 5.531, "c": 7.989}, "sites": [["Pt", "4a", 0, 0, 0.25], ["Pt", "8h", 0.1914, 0.6914, 0], ["Ge", "4b", 0, 0.5, 0.25]], "relaxed_in": "r²SCAN", "starting_structure": "a calculated one from the Materials Project"}, "ground_state": {"method": "r²SCAN", "program": "dft", "energy_above_hull_meV_per_atom": 13, "magnetic_order": "none"}, "notes_on_the_results": {"notes": ["In 10²¹ V/m², Vzz comes out as −16.5 (asymmetry 0.00) at Pt1 and −15.5 (asymmetry 0.53) at Pt2. That isn't given as a value, since it's what is left of large parts that cancel, on which our codes have disagreed.", "By Löwdin's projections, Ge's p orbital along the axis of Vzz holds 0.94 electrons, and the two across it 0.88 each on average. These counts move charge from anions to cations, so they compare only between sites with like neighbours, and to about 0.03 electron. So small an imbalance says little about the gradient.", "The remaining notes are on the crystal's structure and ground state.", "Another structure of this formula, one built by analogy with a form of Pt₃Si, in space group C2/m, lies 11 meV per atom below the crystal.", "Spin–orbit coupling takes the ground state's density of states at the Fermi level from 0.17 to 0.20 per eV per atom."]}, "run_times": {"this_property": ["r²SCAN single point with electric field gradients (8 atoms, 15×15×15 k-mesh): 11 s on 16 vCPUs (AMD EPYC).", "r²SCAN single point with electric field gradients (8 atoms, 1,600 k-points): 15 s on 4 vCPUs (AMD EPYC).", "r²SCAN single point (8 atoms, 9×9×9 k-mesh): 11 s on 4 vCPUs (AMD EPYC).", "Together these used 4.7 vCPU-minutes."]}}